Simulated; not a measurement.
{"material": "Ni(111) on BN(0001) (layered boron nitride structure)", "family": "metal films on covalent crystals", "design": {"metal": "Ni(111)", "substrate": "hBN(0001)"}, "interface": "Ni(111) on BN(0001) (layered boron nitride structure)", "metal_structure": "fcc", "model": "A clean film on a clean face, at 0 K. It is strained to a common cell with at least six of its atoms to a layer, and never to a smaller one or a multiple of that, even where the two lattices match, so it usually meets the face at many different sites. The work of adhesion is the work to part them, or twice the metal's surface energy if that is less. The contact angle follows from it by the Young–Dupré equation.", "method": "r²SCAN+rVV10 with PAW at 450 eV, in the DFT code. The learned potential PET-MAD searched for the face's reconstruction and the film's placing, and DFT relaxed the lowest that it found, with the ceramic's lower half held and the film's outer layers rigid. There is no dipole correction. Each material's crystal and surface energy, and an insulator's band edges, were calculated once beforehand, and aren't among this design's timed runs.", "check_against_measurements": {"summary": "This method failed its check. The work of adhesion was compared with published wetting, mostly read at second hand. Nearly all is of liquid drops, whose works were divided by 0.78, the median ratio of the liquids' measured tensions to the calculated surface energies. On 27 pairs, changes were 0.65 J/m² off, where 0.45 was allowed and predicting none gives 0.61, and the values were 0.7 J/m² too high on average, perhaps because the measured faces were oxidised. Changes of metal on one crystal were 0.44 off, against 0.70, and changes of crystal 0.92, against 0.36. The angle was not scored, and the height and the barrier are unchecked. Only six of the listed crystals were compared, and no film of Sb, Bi or a compound.", "properties": {}}, "warnings": ["The pair was screened for reactions by a potential with no spin, which can miss this metal's."], "work_of_adhesion_J_per_m2": 0.51, "work_to_part_J_per_m2": 0.51, "work_to_part_before_sides_relax_J_per_m2": 0.51, "work_to_part_by_PET_MAD_J_per_m2": 0.04, "given_back_as_sides_relax_J_per_m2": {"film": 0.0, "ceramic": 0.0}, "contact_angle_degrees": 143, "metal_surface_energy_J_per_m2": 2.47, "ceramic_surface_energy_mean_of_both_faces_J_per_m2": 0.2, "first_layer_above_highest_ceramic_atom_angstrom": 3.18, "first_layer_to_nearest_ceramic_atom": {"Ni–B": {"least_angstrom": 3.24, "mean_angstrom": 3.33, "film_atoms": 7, "film_atoms_near_the_least": 7, "near_means_within_angstrom": 0.35}, "Ni–N": {"least_angstrom": 3.22, "mean_angstrom": 3.33, "film_atoms": 7, "film_atoms_near_the_least": 7, "near_means_within_angstrom": 0.35}}, "in_the_top_angstrom_of_a_cell_of_the_bare_face": "1 N and 1 B", "area_angstrom2": 37.9, "film_principal_strains": [0.0202, 0.0202], "angle_as_laid_between_film_shortest_in_plane_bond_and_face_shortest_repeat_degrees": 21.8, "k_mesh": [5, 5, 1], "electron_barrier_with_HSE06_edges_eV": 3.13, "ceramic_HSE06_gap_on_its_mesh_eV": 5.73, "barrier_range_over_the_middle_atoms_eV": 0.11, "barrier_definition": "The bulk's HSE06 conduction edge, lined up on the electrostatic potential at the slab's middle atoms, less the slab's r²SCAN+rVV10 Fermi level. The range is the span of those atoms' line-ups. That span is between single sites of a thin, relaxed slab, and isn't the mean's error. In 173 test designs the innermost atoms alone moved the mean by at most about 0.25 eV.", "bulk_HSE06_and_r2SCAN_edges_seconds_on_16_CPUs": 17, "structure_relaxed_by_PET_MAD": {"cell_angstrom": [[-5.001, -4.331, 0.0], [1.25, -6.497, 0.0], [0.0, 0.0, 29.87]], "elements": ["B", "B", "B", "B", "B", "B", "B", "N", "N", "N", "N", "N", "N", "N", "B", "B", "B", "B", "B", "B", "B", "N", "N", "N", "N", "N", "N", "N", "B", "B", "B", "B", "B", "B", "B", "N", "N", "N", "N", "N", "N", "N", "B", "B", "B", "B", "B", "B", "B", "N", "N", "N", "N", "N", "N", "N", "Ni", "Ni", "Ni", "Ni", "Ni", "Ni", "Ni", "Ni", "Ni", "Ni", "Ni", "Ni", "Ni", "Ni", "Ni", "Ni", "Ni", "Ni", "Ni", "Ni", "Ni", "Ni", "Ni", "Ni", "Ni", "Ni", "Ni", "Ni"], "positions_angstrom": [[-1.24, -7.936, 5.502], [-2.49, -5.77, 5.502], [0.01, -5.77, 5.502], [-1.24, -3.605, 5.502], [-3.741, -7.936, 5.502], [0.01, -1.439, 5.502], [-3.741, -3.605, 5.502], [-2.49, -7.214, 5.5], [-3.74, -5.048, 5.5], [-1.24, -5.048, 5.5], [-2.49, -2.883, 5.5], [0.01, -2.883, 5.5], [0.01, -7.214, 5.5], [-3.74, -9.38, 5.5], [-2.5, -7.218, 8.813], [-3.751, -5.053, 8.813], [-1.25, -5.053, 8.813], [-2.5, -2.887, 8.813], [0.0, -2.887, 8.813], [0.0, -7.218, 8.813], [-3.751, -9.384, 8.813], [-1.25, -7.94, 8.813], [-2.5, -5.775, 8.813], [0.0, -5.775, 8.813], [-1.25, -3.609, 8.813], [-3.751, -7.94, 8.813], [0.0, -1.444, 8.813], [-3.751, -3.609, 8.813], [-1.278, -7.881, 12.374], [-2.529, -5.716, 12.377], [-0.028, -5.716, 12.375], [-1.278, -3.55, 12.377], [-3.779, -7.881, 12.373], [-0.028, -1.385, 12.372], [-3.779, -3.55, 12.374], [-2.529, -7.159, 12.375], [-3.78, -4.994, 12.373], [-1.279, -4.994, 12.384], [-2.529, -2.829, 12.374], [-0.029, -2.829, 12.372], [-0.029, -7.16, 12.372], [-3.78, -9.325, 12.372], [-2.551, -7.072, 16.092], [-3.811, -4.892, 16.149], [-1.302, -4.895, 16.413], [-2.562, -2.724, 16.1], [-0.045, -2.724, 16.14], [-0.05, -7.069, 16.145], [-3.793, -9.218, 16.104], [-1.298, -7.78, 15.981], [-2.555, -5.633, 16.24], [-0.035, -5.612, 16.249], [-1.314, -3.439, 16.242], [-3.806, -7.779, 15.982], [-0.052, -1.286, 16.028], [-3.803, -3.454, 15.994], [-4.5, -6.962, 18.536], [-4.863, -9.515, 18.358], [-5.24, -11.9, 18.537], [-5.501, -14.326, 18.357], [-7.27, -10.308, 18.363], [-2.545, -8.495, 18.521], [-2.892, -10.953, 18.532], [-3.616, -5.811, 20.438], [-3.995, -8.328, 20.416], [-4.336, -10.76, 20.437], [-4.693, -13.244, 20.438], [-6.298, -9.217, 20.369], [-6.68, -11.656, 20.417], [-1.969, -9.831, 20.417], [-2.727, -4.679, 22.369], [-3.084, -7.154, 22.369], [-3.441, -9.629, 22.369], [-3.798, -12.104, 22.369], [-5.406, -8.082, 22.369], [-5.763, -10.557, 22.369], [-6.12, -13.032, 22.369], [-4.513, -6.948, 24.37], [-4.87, -9.422, 24.37], [-5.227, -11.897, 24.37], [-5.585, -14.372, 24.37], [-7.192, -10.35, 24.37], [-2.548, -8.494, 24.37], [-2.906, -10.969, 24.37]]}, "structure_relaxed_by_DFT": {"cell_angstrom": [[-5.001, -4.331, 0.0], [1.25, -6.497, 0.0], [0.0, 0.0, 29.87]], "elements": ["B", "B", "B", "B", "B", "B", "B", "N", "N", "N", "N", "N", "N", "N", "B", "B", "B", "B", "B", "B", "B", "N", "N", "N", "N", "N", "N", "N", "B", "B", "B", "B", "B", "B", "B", "N", "N", "N", "N", "N", "N", "N", "B", "B", "B", "B", "B", "B", "B", "N", "N", "N", "N", "N", "N", "N", "Ni", "Ni", "Ni", "Ni", "Ni", "Ni", "Ni", "Ni", "Ni", "Ni", "Ni", "Ni", "Ni", "Ni", "Ni", "Ni", "Ni", "Ni", "Ni", "Ni", "Ni", "Ni", "Ni", "Ni", "Ni", "Ni", "Ni", "Ni"], "positions_angstrom": [[-1.24, -7.936, 5.502], [-2.49, -5.77, 5.502], [0.01, -5.77, 5.502], [-1.24, -3.605, 5.502], [-3.741, -7.936, 5.502], [0.01, -1.439, 5.502], [-3.741, -3.605, 5.502], [-2.49, -7.214, 5.5], [-3.74, -5.048, 5.5], [-1.24, -5.048, 5.5], [-2.49, -2.883, 5.5], [0.01, -2.883, 5.5], [0.01, -7.214, 5.5], [-3.74, -9.38, 5.5], [-2.5, -7.218, 8.813], [-3.751, -5.053, 8.813], [-1.25, -5.053, 8.813], [-2.5, -2.887, 8.813], [0.0, -2.887, 8.813], [0.0, -7.218, 8.813], [-3.751, -9.384, 8.813], [-1.25, -7.94, 8.813], [-2.5, -5.775, 8.813], [0.0, -5.775, 8.813], [-1.25, -3.609, 8.813], [-3.751, -7.94, 8.813], [0.0, -1.444, 8.813], [-3.751, -3.609, 8.813], [-1.281, -7.866, 12.081], [-2.532, -5.7, 12.081], [-0.031, -5.7, 12.081], [-1.281, -3.535, 12.081], [-3.782, -7.866, 12.081], [-0.031, -1.37, 12.081], [-3.782, -3.535, 12.081], [-2.532, -7.144, 12.082], [-3.782, -4.979, 12.082], [-1.281, -4.979, 12.084], [-2.531, -2.813, 12.083], [-0.031, -2.813, 12.083], [-0.031, -7.144, 12.082], [-3.782, -9.31, 12.083], [-2.547, -7.098, 15.35], [-3.797, -4.933, 15.346], [-1.296, -4.932, 15.364], [-2.547, -2.767, 15.35], [-0.047, -2.767, 15.346], [-0.046, -7.097, 15.345], [-3.797, -9.263, 15.348], [-1.296, -7.82, 15.339], [-2.546, -5.655, 15.356], [-0.046, -5.653, 15.353], [-1.298, -3.489, 15.356], [-3.798, -7.819, 15.338], [-0.046, -1.324, 15.329], [-3.797, -3.49, 15.339], [-4.501, -6.962, 18.545], [-4.865, -9.441, 18.532], [-5.222, -11.914, 18.545], [-5.57, -14.387, 18.53], [-7.186, -10.36, 18.53], [-2.54, -8.508, 18.544], [-2.898, -10.978, 18.544], [-3.611, -5.826, 20.497], [-3.97, -8.304, 20.496], [-4.326, -10.776, 20.498], [-4.683, -13.252, 20.498], [-6.291, -9.23, 20.494], [-6.649, -11.702, 20.496], [-2.001, -9.848, 20.495], [-2.718, -4.692, 22.464], [-3.076, -7.166, 22.464], [-3.433, -9.641, 22.464], [-3.79, -12.116, 22.464], [-5.398, -8.095, 22.464], [-5.755, -10.57, 22.464], [-6.112, -13.044, 22.464], [-4.504, -6.96, 24.465], [-4.862, -9.435, 24.465], [-5.219, -11.91, 24.465], [-5.576, -14.385, 24.465], [-7.184, -10.363, 24.465], [-2.54, -8.507, 24.465], [-2.897, -10.982, 24.465]]}, "notes_on_the_results": {"warnings": ["The ceramic itself would cleave for less than the work of adhesion, at 0.40 J/m²."]}, "run_times": ["search of a film's placings with PET-MAD (84 atoms): 57 s on 16 vCPUs (Intel Xeon).", "r²SCAN+rVV10 relaxation of a slab, 5 runs (28 to 84 atoms): 61 to 1,335 s each on 16 vCPUs (AMD EPYC, Intel Xeon).", "r²SCAN+rVV10 levels of a slab (84 atoms): 201 s on 16 vCPUs (Intel Xeon)."]}